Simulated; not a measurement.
{"formula": "BaSrCu2S2F2", "space_group": "P4mm", "property": "second-order optical susceptibility", "method": {"name": "r²SCAN perturbation theory to third order, for the electrons at low frequency with the ions held", "program": "The DFT code, with our own scripts for the figures over directions", "known_error": "In our tests on 17 crystals with gaps over 1.5 eV in r²SCAN, a main entry was typically 15% from the one measured with infrared light and at worst 3 times it, in NaNO₂, and small entries were far rougher."}, "notes": ["The response has local fields but no excitons, and keeps r²SCAN's own gap, which is about 2.0 eV on its k-mesh, though a mesh can miss the band edges.", "d is half of χ⁽²⁾, in Voigt's notation with x, y and z along a, b and c. Symmetry, and Kleinman's at low frequency, gives the entries that aren't listed, and all change sign in the inverted crystal.", "A powder's d is Kurtz and Perry's root mean square over orientations, which ignores phase matching. The largest d is a size, without its sign.", "Copper's filled 3d levels lie too high in r²SCAN, which often makes the gap far too narrow, so the electrons' response may be several times too large.", "The remaining notes are on the crystal's structure and ground state.", "r²SCAN puts Cu's and Ag's filled d levels too high, so such a compound's gap is typically 0.6 to 1.1 eV too narrow, and can close."], "values": {"powder_d_pm_per_V": 5.23, "largest_d_with_pump_and_harmonic_polarised_alike_pm_per_V": 6.16, "light_polarised_for_that_d": "at θ = 55° from z, at any φ", "d_pm_per_V": {"d31": -5.32, "d33": -0.13}, "refractive_indices_for_light_polarised": {"across c": 2.346, "along c": 2.002}, "miller_ratio_pm_per_V": 0.081}, "structure": {"cell": {"a": 4.012, "c": 8.879}, "sites": [["Ba", "1a", 0, 0, 0], ["Sr", "1b", 0.5, 0.5, 0.3485], ["Cu", "2c", 0.5, 0, 0.6664], ["S", "1a", 0, 0, 0.5169], ["S", "1b", 0.5, 0.5, 0.8195], ["F", "2c", 0.5, 0, 0.1887]], "relaxed_in": "r²SCAN", "starting_structure": "a calculated one from the Open Quantum Materials Database"}, "ground_state": {"method": "r²SCAN", "program": "dft", "energy_above_hull_meV_per_atom": 8, "magnetic_order": "none"}, "notes_on_the_results": {"notes": ["Miller's ratio is the powder's d over the cube of the mean linear susceptibility. The run bounds its own numerical error at 0.01 pm/V in an entry of d."]}, "run_times": {"this_property": ["r²SCAN DFPT Raman tensors and χ⁽²⁾ with their ground state (8 atoms, 108 k-points, 500-point k-mesh for the density and further k-points of its own for the field's response): 96 s on 16 vCPUs (Intel Xeon)."]}}